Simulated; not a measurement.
{"formula": "CaScIn", "space_group": "P6_3/mmc", "property": "optical response and colour of a metal", "method": {"name": "r²SCAN", "program": "dft", "known_error": "In our tests on 21 metals, its reflectance near 633 nm missed the measured one by 4 percentage points in the median, but by 19 to 28 in copper, TiN and AuAl₂, and in an earlier test by 38 in VN."}, "notes": ["The spectrum is that of independent particles, without local fields or spin–orbit coupling. The free electrons' damping isn't calculated, but taken as 0.1 eV. The transitions between bands are smeared by 0.1 eV, and their lifetimes, which would smooth peaks and dips, are left out.", "A reflectance is a flat surface's at normal incidence, and the colour is that of its mirror reflection in daylight. They and ε are means over polarisations. The film is free-standing and has that mean ε, and the sunlight is AM1.5G. The sphere is far smaller than the wavelength, and a value for a range is a mean over photon energy. The dip is the lowest clear local minimum from 390 to 750 nm, and its place is only rough.", "The lowest plasmon is taken as the first energy at which ε₁ rises through zero with an ε₂ under 2, or under 5 if that zero is sharp. The strongest peak of energy loss can lie far higher."], "values": {"unscreened_plasma_energy_of_free_electrons_eV": 1.66, "polarisation_of_plasmon_and_onset": "none, as they are those of the mean ε", "lowest_plasmon_eV": 3.99, "interband_onset_eV": null, "width_of_clear_window_above_plasmon_eV": 0.0, "reflectance_percent": {"450 nm": 36, "550 nm": 55, "633 nm": 58, "650 nm": 58}, "permittivity_at_633_nm": {"ε1": -4.2, "ε2": 17}, "dip_in_reflectance": {"wavelength_nm": 450, "reflectance_percent": 36}, "interband_ε2": {"0.5 eV": 15, "0.75 eV": 27, "1 eV": 35, "1.25 eV": 51, "1.5 eV": 30, "2 eV": 17, "3 eV": 11, "5 eV": 7.6}, "plasmonic_quality_−ε1/ε2_at_633_nm": 0.24, "colour_CIELAB": {"L*": 79, "a*": -4, "b*": 16, "C*": 16}, "sunlight_absorbed_by_an_opaque_piece_percent": 43, "daylight_through_a_10_nm_film_percent": 33, "width_of_hyperbolic_range_eV": 0.0, "absorption_of_a_small_sphere_in_water_um2_per_um3": {"400 to 700 nm": 23, "700 to 1350 nm": 4.3}, "mean_interband_ε2_from_800_to_2500_nm": 34}, "structure": {"cell": {"a": 5.185, "c": 6.848}, "sites": [["Ca", "2a", 0, 0, 0], ["Sc", "2c", "1/3", "2/3", 0.25], ["In", "2d", "1/3", "2/3", 0.75]], "relaxed_in": "r²SCAN", "starting_structure": "a calculated one from the Alexandria database"}, "ground_state": {"method": "r²SCAN", "program": "dft", "energy_above_hull_meV_per_atom": 55, "magnetic_order": "none"}, "notes_on_the_results": {"notes": ["The mean ε₁ first rises through zero at 0.24 eV, but with an ε₂ of 21 that is too damped to count as a plasmon. The lowest zero that is sharp, or has little loss, is the plasmon at 3.99 eV. By axis, the lowest plasmons are: 3.94 eV (a zero at 0.25 eV is too damped) across c and 4.09 eV (a zero at 0.22 eV is too damped) along c.", "Up to 8 eV, the mean ε₂ of the transitions between bands has local peaks of 53 at 1.2 eV, 12 at 3.0 eV, 9.5 at 5.6 eV and 2.5 at 7.6 eV. It is already over 1 at 0.3 eV, the lowest energy that is looked at, so no onset is given. It is over 1 at the plasmon, so no clear window, in which it would stay under 1, opens there.", "Between 0.5 and 5 eV, a small sphere of it in water absorbs with its most prominent peak at 3.88 eV, where its cross-section for each volume is 88 μm² per μm³ and ε is −3.0 + 3.0i for the polarisation that absorbs most. The sphere's plasmon needs ε₁ near −3.5 and a small ε₂.", "From 4.63 eV to 5.10 eV, ε₁ is negative for one polarisation and positive for another, and that is the widest of several such stretches. But to count as hyperbolic it has to be larger in size than ε₂ in both, and no such range is 0.05 eV wide. Within that stretch it comes nearest at 4.74 eV, where ε is 1.3 + 8.2i across c and −1.2 + 7.3i along c."]}, "run_times": {"this_property": ["r²SCAN single point with independent-particle optics (6 atoms, 567 k-points, 100 bands, k·p interpolation between the k-points): 2.1 min on 4 vCPUs (Intel Xeon)."]}}